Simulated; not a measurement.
{"formula": "Y2NiAlO6", "space_group": "P2_1/c", "property": "orbital make-up of the electronic states", "method": {"name": "r²SCAN+U (U = 2.4 eV on Ni), with Löwdin's projections of the states", "program": "our DFT code", "known_error": "In our tests on eleven compounds of Cr to Ni, VASP's U, which acts on other orbitals than our DFT code's, gave the d states 1 to 9 points more of the valence edge, in one made the lowest empty state another band's, and moved the d states' centre up by up to 0.4 eV and the anion's p down by up to 0.6 in the five where those were compared, while another choice of orbitals often changes a share by 10 to 60% of itself."}, "notes": ["Our DFT code projects the states on free atoms' orbitals, made orthogonal by Löwdin's method, and our own script averages over energy, so counts and shares are approximate.", "A shell's centre is the mean energy of the middle 80% of its filled states, over all its element's atoms, and its marks are the means around their 10% and 90% points. Its count includes its share of the bonds, so a formally empty shell has one too.", "What a shell has below the lowest energy that is counted, as in the 2s bands of N, O and F, is left out, so its count can be short.", "Energies are from the valence-band top, and states are counted down to −12 eV. A shell may have gaps between its marks, so its centre is a mean and needn't be a level. Weight in a distant band can pull a mark far out, and the centre too.", "The U lowers the filled states of the shell that it acts on and raises the empty ones, so these figures depend on its size.", "The shares of the highest filled and the lowest empty state are means over any states that are degenerate with them. Those within 0.3 eV can differ, since a flatter band nearby can outweigh that state.", "The rest of the states lies in shells that aren't named, such as most elements' outer s, or in no orbital, as between the atoms. Most metals' empty p shells aren't projected on, so their neighbours' counts and shares take in part of that weight.", "The d shell of Y is wide enough to take in part of the neighbours' states, so its weight in the filled states can be too high.", "The remaining notes are on the crystal's structure and ground state.", "In our tests on oxides, the gap in r²SCAN with a U missed measured ones by 0.5 eV on average, and was about as often too wide as too narrow.", "r²SCAN+U can choose the wrong magnetic order, or give one to a crystal that really has none."], "caution": "The crystal's structure or ground state is in some doubt; see the notes after the results.", "structure": {"cell": {"a": 5.183, "b": 5.545, "c": 8.946, "beta": 125.41}, "sites": [["Y", "4e", 0.2316, 0.0727, 0.7492], ["Ni", "2a", 0, 0, 0], ["Al", "2d", 0.5, 0, 0.5], ["O", "4e", 0.1615, 0.1825, 0.452], ["O", "4e", 0.2569, 0.6974, 0.4528], ["O", "4e", 0.3445, 0.0248, 0.2491]], "relaxed_in": "r²SCAN+U (U = 2.4 eV on Ni)", "starting_structure": "a calculated one from the Alexandria database"}, "values": {"filled_shells": {"Y 4d": {"electrons_per_atom": 1.2, "centre_eV": -3.05, "lower_mark_eV": -5.3, "upper_mark_eV": -1.2}, "Ni 3d": {"electrons_per_atom": 8.1, "centre_eV": -3.42, "lower_mark_eV": -5.3, "upper_mark_eV": -1.1}, "Al 3p": {"electrons_per_atom": 0.6, "centre_eV": -4.07, "lower_mark_eV": -5.5, "upper_mark_eV": -1.9}, "O 2p": {"electrons_per_atom": 5.0, "centre_eV": -2.54, "lower_mark_eV": -5.1, "upper_mark_eV": -0.8}}, "shares_within_0.3_eV_of_the_valence_band_top_percent": {"O 2p": 73, "Ni 3d": 21, "Y 4d": 2, "Al 3p": 1, "the rest": 4}, "shares_within_0.3_eV_of_the_conduction_band_bottom_percent": {"O 2p": 55, "Ni 3d": 38, "Y 4d": 1, "Al 3p": 1, "the rest": 5}, "shares_of_the_highest_filled_state_percent": {"O 2p": 75, "Ni 3d": 20, "Y 4d": 1, "Al 3p": 1, "the rest": 3}, "shares_of_the_lowest_empty_state_percent": {"O 2p": 50, "Ni 3d": 40, "Y 4d": 3, "Al 3p": 2, "the rest": 5}, "other_spins_edge_below_the_valence_band_top_eV": 0.45, "other_spins_edge_above_the_conduction_band_bottom_eV": 1.65, "top_and_bottom_have_opposite_spins": false}, "ground_state": {"method": "r²SCAN+U", "program": "our DFT code", "energy_above_hull_meV_per_atom": 32, "magnetic_order": "ferromagnetic", "kind_of_order_is_decided_in_this_method": false}, "notes_on_the_results": {"notes": ["The remaining notes are on the crystal's structure and ground state.", "The magnetic order is undecided, since the lowest states are too close to rank with confidence.", "The gap depends on the order: in r²SCAN+U and on the same k-points, another state, with opposed spins and no net moment, has a gap that is 0.19 eV wider.", "The electrons with a U may settle in several states, and this is the lowest that a search found in this cell."]}, "run_times": {"this_property": ["Our DFT code, r²SCAN+U single point with density of states (20 atoms, 144 k-points, 880-point k-mesh for the density of states, spin-polarised): 1.8 min on 16 vCPUs (AMD EPYC)."]}}